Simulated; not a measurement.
{"formula": "LiIn2SnBr5", "space_group": "Cmc2_1", "property": "orbital make-up of the electronic states", "method": {"name": "r²SCAN+rVV10, with Löwdin's projections of the states", "program": "our DFT code", "known_error": "In our tests on 61 crystals, our DFT code and VASP agreed within 0.05 eV on a centre and 1 point on a share nine times in ten, but another choice of orbitals often changes a share by 10 to 60% of itself, and typically moves a centre by 0.1 eV, or by 0.3 for an early metal's d and 0.7 for a metal's p."}, "notes": ["Our DFT code projects the states on free atoms' orbitals, made orthogonal by Löwdin's method, and our own script averages over energy, so counts and shares are approximate.", "A shell's centre is the mean energy of the middle 80% of its filled states, over all its element's atoms, and its marks are the means around their 10% and 90% points. Its count includes its share of the bonds, so a formally empty shell has one too.", "Energies are from the valence-band top, and states are counted down to −17 eV. A shell may have gaps between its marks, so its centre is a mean and needn't be a level. Weight in a distant band can pull a mark far out, and the centre too.", "The shares of the highest filled and the lowest empty state are means over any states that are degenerate with them. Those within 0.3 eV can differ, since a flatter band nearby can outweigh that state.", "The rest of the states lies in shells that aren't named, such as most elements' outer s, or in no orbital, as between the atoms. Most metals' empty p shells aren't projected on, so their neighbours' counts and shares take in part of that weight.", "These states are calculated without spin–orbit coupling, which would split Br 4p, In 5p and Sn 5p.", "The remaining notes are on the crystal's structure and ground state.", "The gap of a halide in r²SCAN+rVV10 is typically 25 to 35% too narrow, by our tests."], "caution": "The crystal's structure or ground state is in some doubt; see the notes after the results.", "structure": {"cell": {"a": 4.384, "b": 18.796, "c": 13.323}, "sites": [["Li", "4a", 0, 0.0397, 0], ["In", "4a", 0, 0.3731, 0.0802], ["In", "4a", 0, 0.4026, 0.7324], ["Sn", "4a", 0, 0.3111, 0.369], ["Br", "4a", 0, 0.017, 0.6694], ["Br", "4a", 0, 0.1673, 0.404], ["Br", "4a", 0, 0.1751, 0.0236], ["Br", "4a", 0, 0.2202, 0.7254], ["Br", "4a", 0, 0.4931, 0.42]], "relaxed_in": "r²SCAN+rVV10", "starting_structure": "a calculated one from the Alexandria database"}, "values": {"filled_shells": {"In 5s": {"electrons_per_atom": 1.9, "centre_eV": -2.56, "lower_mark_eV": -4.9, "upper_mark_eV": -0.4}, "In 5p": {"electrons_per_atom": 0.9, "centre_eV": null, "lower_mark_eV": null, "upper_mark_eV": -1.6}, "Sn 5s": {"electrons_per_atom": 1.9, "centre_eV": -5.55, "lower_mark_eV": -7.6, "upper_mark_eV": -0.9}, "Sn 5p": {"electrons_per_atom": 1.5, "centre_eV": null, "lower_mark_eV": null, "upper_mark_eV": -2.1}, "Br 4p": {"electrons_per_atom": 5.4, "centre_eV": -2.77, "lower_mark_eV": -4.3, "upper_mark_eV": -1.4}}, "shares_within_0.3_eV_of_the_valence_band_top_percent": {"In 5s": 47, "Br 4p": 46, "In 5p": 3, "Sn 5p": 2, "Sn 5s": 1, "the rest": 1}, "shares_within_0.3_eV_of_the_conduction_band_bottom_percent": {"Sn 5p": 57, "In 5p": 21, "Br 4p": 8, "In 5s": 2, "the rest": 11}, "shares_of_the_highest_filled_state_percent": {"Br 4p": 50, "In 5s": 43, "In 5p": 3, "Sn 5s": 2, "Sn 5p": 2, "the rest": 2}, "shares_of_the_lowest_empty_state_percent": {"Sn 5p": 58, "In 5p": 23, "Br 4p": 4, "In 5s": 3, "the rest": 12}}, "ground_state": {"method": "r²SCAN+rVV10", "program": "our DFT code", "energy_above_hull_meV_per_atom": 32, "magnetic_order": "none"}, "notes_on_the_results": {"notes": ["Part of In 5p lies far down, among the s bands, which pull its lower mark down to −15.0 eV, and can pull its centre too, which comes out at −4.84 eV, so neither is given as a value.", "Part of Sn 5p lies far down, among the s bands, which pull its lower mark down to −13.6 eV, and can pull its centre too, which comes out at −4.45 eV, so neither is given as a value.", "The remaining notes are on the crystal's structure and ground state.", "The crystal's relaxation moved far from the starting structure."]}, "run_times": {"this_property": ["Our DFT code, r²SCAN+rVV10 single point with density of states (18 atoms, 108 k-points, 845-point k-mesh for the density of states): 2.4 min on 16 vCPUs (Intel Xeon)."]}}